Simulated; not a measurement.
{"formula": "BiCoO(PO4)", "space_group": "P2_1/c", "property": "Bader charges", "method": {"name": "r²SCAN+U (U = 2.3 eV on Co), with Bader's analysis of the density", "program": "our DFT code", "known_error": "In our tests on over 100 crystals, our DFT code's and VASP's mean charges of an element differed by 0.01 e in the median, and by about 0.3 e at most, in perchlorates, where our DFT code's match a calculation with all the electrons."}, "notes": ["Sites are numbered by element in the order of the structure's list, and are given only where an element's atoms differ by 0.05 e or more.", "A Bader charge is not an oxidation state: in a salt it's usually smaller, and in an alloy it also counts how the atoms share the space.", "Our own script averages the atoms' charges, and gives any maximum of the density on a bond between two like atoms of a non-metal or metalloid to those atoms.", "The values leave out spin–orbit coupling.", "The remaining notes are on the crystal's structure and ground state.", "In our tests on oxides, the gap in r²SCAN with a U missed measured ones by 0.5 eV on average, and was about as often too wide as too narrow.", "With spin–orbit coupling a gap in r²SCAN+U is usually too narrow, so it needn't be nearer the real one than the gap without.", "r²SCAN+U can choose the wrong magnetic order, or give one to a crystal that really has none."], "caution": "The crystal's structure or ground state is in some doubt; see the notes after the results.", "structure": {"cell": {"a": 5.235, "b": 11.307, "c": 7.555, "beta": 113.29}, "sites": [["Bi", "4e", 0.075, 0.0992, 0.1902], ["Co", "4e", 0.4417, 0.0838, 0.817], ["P", "4e", 0.1892, 0.6513, 0.9765], ["O", "4e", 0.1287, 0.1723, 0.6114], ["O", "4e", 0.2388, 0.0222, 0.9843], ["O", "4e", 0.2706, 0.5821, 0.1666], ["O", "4e", 0.283, 0.5811, 0.8375], ["O", "4e", 0.3184, 0.7238, 0.5105]], "relaxed_in": "r²SCAN+U (U = 2.3 eV on Co)", "starting_structure": "a measured one from the Crystallography Open Database"}, "values": {"mean_charges_e": {"Bi": 2.01, "Co": 1.48, "P": 3.86, "O": -1.47}, "charges_of_unlike_sites_e": {"O1": -1.54, "O2": -1.25, "O3": -1.53, "O4": -1.52, "O5": -1.52}, "mean_basin_volumes_Å3": {"Bi": 19.1, "Co": 9.6, "P": 2.8, "O": 14.2}}, "ground_state": {"method": "r²SCAN+U", "program": "our DFT code", "energy_above_hull_meV_per_atom": 0, "magnetic_order": "antiferromagnetic"}, "notes_on_the_results": {"notes": ["The remaining notes are on the crystal's structure and ground state.", "The ground state's band edges weren't searched for again with spin–orbit coupling, so its gap with that may be too wide."]}, "run_times": {"this_property": ["Our DFT code, r²SCAN+U single point with Bader charges (64 atoms, 48 k-points, spin-polarised): 4.2 min on 16 vCPUs (AMD EPYC)."]}}